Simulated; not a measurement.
{"formula": "Rb3LaSb2Te6", "space_group": "C2/m", "property": "Mössbauer parameters", "of": {"nucleus": "121Sb"}, "method": {"name": "r²SCAN+rVV10", "program": "dft", "known_error": "In our tests its isomer shifts missed 16 measured ones by 0.5 mm/s on average, and its quadrupole couplings missed 83 measured ones of various elements, three of them Sb's, by 10% in the median."}, "notes": ["The parameters are for atoms at rest. Velocities are for the γ ray of 37.13 keV. The coupling is eQVzz, for the ground level's tabulated quadrupole moment Q of −543 mb (Stone, IAEA, INDC(NDS)-0833, 2021).", "The isomer shift is against InSb, from the density at the nucleus by a straight line that is fitted to the measured shifts of 16 sites. In our tests that line put InSb itself at +0.47 mm/s, and not at zero. How well it ranks similar crystals hasn't been tested.", "Spin–orbit coupling is left out, which can move the gradients at and beside Sb and Te. In our tests it moved some heavy elements' by next to nothing, and Bi's in Bi₂Se₃ by over half.", "The remaining notes are on the crystal's structure and ground state.", "The gap in r²SCAN+rVV10 is typically 20 to 30% too narrow, by our tests.", "With spin–orbit coupling a gap in r²SCAN+rVV10 is usually too narrow, so it needn't be nearer the real one than the gap without."], "values": {"sites": {"Sb": {"isomer_shift_mm_per_s": -7.27, "quadrupole_coupling_mm_per_s": 0.8, "Vzz_1e21_V_per_m2": -1.83, "asymmetry": 0.04, "Vzz_axis": "at 56° to its shortest bond (to Te)"}}}, "structure": {"cell": {"a": 7.916, "b": 13.714, "c": 8.848, "beta": 107.4}, "sites": [["Rb", "2a", 0, 0, 0], ["Rb", "4g", 0, 0.337, 0], ["La", "2d", 0, 0.5, 0.5], ["Sb", "4h", 0, 0.1672, 0.5], ["Te", "4i", 0.2211, 0, 0.7017], ["Te", "8j", 0.2411, 0.3269, 0.7032]], "relaxed_in": "r²SCAN+rVV10", "starting_structure": "a calculated one from the Alexandria database"}, "ground_state": {"method": "r²SCAN+rVV10", "program": "dft", "energy_above_hull_meV_per_atom": 10, "magnetic_order": "none"}, "notes_on_the_results": {"notes": ["By Löwdin's projections, Sb's valence shell holds 1.96 s and 2.58 p electrons, of which the p orbital along the axis of Vzz holds 0.88 electrons, and the two across it 0.85 each on average. These counts move charge from anions to cations, so they compare only between sites with like neighbours, and to about 0.03 electron. In our tests an imbalance of under 0.2 electron followed the gradient poorly. In a few test crystals an s electron was worth about −19 mm/s of shift, and a p electron +1."]}, "run_times": {"this_property": ["r²SCAN+rVV10 single point with electric field gradients (12 atoms, 100 k-points): 10 s on 16 vCPUs (AMD EPYC).", "r²SCAN+rVV10 single point (12 atoms, 100 k-points): 20 s on 16 vCPUs (Intel Xeon).", "Together these used 8.0 vCPU-minutes."]}}